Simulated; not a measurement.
{"material": "amorphous Sn₁₅Se₈₅", "nominal_atomic_percent": {"Se": 85.0, "Sn": 15.0}, "how_its_cells_were_made": "A learned potential (a NEP) cooled 6 melts of about 100 atoms (starting temperature 1200 K) at 0.7 K/ps, under 0.3 GPa, and another, PET-MAD, annealed them. VASP, in r²SCAN+rVV10 without spin, then relaxed each glass's atoms and volume at 0 K. The melts were cooled under a load, which was chosen to bring six trial glasses near their measured densities. So fast a quench leaves more disorder than a real glass has, and the composition may really crystallise or unmix.", "cell": "Number 3 of 6. One cell's values scatter about the glass's.", "atoms_in_the_cell": {"Se": 85, "Sn": 15}, "structure": {"method": "A learned potential's quench, last relaxed in r²SCAN+rVV10 by our DFT code.", "cubic_cell_side_angstrom": 14.739, "positions_angstrom": {"Se": [[11.92, 1.54, 5.98], [10.86, 9.39, 6.91], [10.2, 11.98, 3.51], [1.08, 12.87, 13.78], [13.73, 14.07, 12.09], [14.12, 2.92, 12.21], [7.55, 5.15, 8.84], [10.17, 5.48, 5.87], [7.58, 12.65, 10.29], [0.09, 0.44, 3.05], [3.62, 5.67, 8.23], [8.02, 12.48, 2.7], [1.5, 3.13, 11.08], [9.66, 5.07, 12.58], [3.7, 0.84, 11.78], [2.08, 10.08, 10.81], [1.89, 1.47, 14.63], [14.54, 1.47, 0.97], [6.55, 1.23, 3.71], [4.5, 9.16, 14.36], [3.25, 8.35, 2.49], [11.29, 8.7, 4.75], [8.09, 13.98, 0.96], [0.03, 3.89, 8.35], [10.52, 1.43, 4.06], [11.2, 11.17, 1.55], [14.21, 13.79, 6.02], [8.26, 4.91, 4.66], [8.53, 4.99, 1.27], [3.06, 13.54, 3.93], [5.97, 11.11, 14.58], [10.22, 13.35, 12.99], [12.78, 4.44, 0.08], [12.82, 12.4, 10.8], [0.73, 7.14, 10.7], [13.39, 4.56, 6.56], [6.49, 10.44, 7.57], [7.97, 10.49, 13.62], [1.63, 5.85, 14.58], [11.95, 14.64, 13.73], [12.75, 10.48, 12.17], [2.86, 4.33, 6.49], [5.44, 14.24, 12.73], [7.86, 1.94, 11.21], [9.36, 11.18, 9.76], [12.2, 7.46, 1.76], [1.82, 1.88, 3.94], [0.2, 8.96, 14.72], [5.03, 3.63, 1.4], [5.09, 5.35, 3.07], [0.73, 0.03, 9.3], [1.22, 4.01, 3.2], [6.87, 1.28, 13.24], [8.73, 7.21, 8.95], [2.91, 12.02, 0.4], [13.79, 6.92, 6.98], [11.05, 3.42, 13.56], [2.26, 7.57, 4.49], [4.77, 14.4, 7.99], [8.32, 7.85, 11.09], [8.14, 2.15, 7.4], [4.86, 3.09, 6.21], [10.98, 0.12, 9.07], [13.63, 8.05, 5.0], [7.75, 4.56, 13.84], [3.76, 11.7, 11.02], [5.95, 7.34, 14.07], [12.26, 11.32, 7.07], [4.91, 12.17, 4.44], [0.93, 0.58, 7.03], [13.21, 6.7, 11.2], [11.96, 5.15, 2.17], [4.62, 5.43, 11.55], [8.42, 12.92, 6.13], [8.07, 1.42, 1.96], [14.6, 10.9, 3.38], [2.2, 11.18, 7.3], [5.81, 7.4, 5.35], [10.87, 7.74, 14.57], [3.79, 8.39, 6.05], [4.27, 3.93, 9.79], [6.18, 9.13, 11.03], [10.71, 3.66, 9.75], [7.87, 8.8, 2.88], [5.46, 8.76, 8.9]], "Sn": [[9.34, 9.52, 0.89], [3.1, 13.94, 9.88], [10.27, 12.7, 7.91], [6.41, 5.16, 6.5], [1.25, 12.17, 5.12], [10.48, 3.31, 7.21], [2.08, 5.42, 12.13], [6.77, 6.8, 1.74], [8.44, 0.65, 5.37], [1.65, 10.2, 1.68], [2.51, 3.73, 0.98], [0.48, 10.58, 12.79], [4.6, 12.06, 6.97], [9.22, 14.53, 10.92], [13.11, 4.28, 10.28]]}}, "density": {"method": "The volume that VASP's r²SCAN+rVV10 gave after the learned potential's quench.", "known_error": "It was about 4% under the measured density in 32 chalcogenide glasses and films.", "g_per_cm3": 4.41}, "thermal_conductivity": {"method": "Calculated by the harmonic theory of Allen and Feldman, in r²SCAN+rVV10 without spin, by our plane-wave PAW DFT code. That relaxed the cell's atoms again at its volume, to 0.003 eV/Å, and found its force constants by perturbation theory, at 300 eV and Γ. They were interpolated to 4×4×4 wavevectors, with the long-ranged forces of the Born charges. A mode's diffusivity sums its couplings to the others by the heat flux, and we gave that sum's delta function a Gaussian's standard deviation of 0.33 meV, which is four spacings of the lower half of the modes. The modes have Bose–Einstein statistics, and the structure is frozen at every temperature. Anharmonicity, the long free paths of sound waves, any electrons' heat and a film's interfaces are left out.", "known_error": "It usually reads low, and it failed its check on changes. For about 35 chalcogenide glasses and films at room temperature, it gave a median of about 0.75 of the measured value, and 0.6 to 1.15 for eight in ten. Most bulk selenides read about 0.7, as did Ge₂Sb₂Te₅, the best-measured film, while one laboratory's films and two Te-rich glasses mostly read high. It followed the changes among bulk Ge–Ga–Se glasses, but among like tellurides it did worse than assuming none. Other temperatures are unchecked, and many such glasses soften or crystallise below 600 K.", "at_300_k_w_per_m_k": 0.117, "along_x_y_and_z_at_300_k_w_per_m_k": [0.108, 0.115, 0.128], "by_temperature_w_per_m_k": {"100 K": 0.109, "150 K": 0.114, "200 K": 0.116, "250 K": 0.117, "300 K": 0.117, "400 K": 0.118, "500 K": 0.118, "600 K": 0.118}}, "dielectric_response": {"method": "Perturbation theory in r²SCAN+rVV10 by our DFT code, on one shifted k-point, with the ions' part from the harmonic modes at Γ. One soft mode can dominate that part in a cell.", "known_error": "These weren't checked against measurements, and defect levels in a quenched cell's gap can inflate them. In 99 chalcogenide cells the electronic constant was a median 6% above that of a method in VASP, and the static one 9%.", "electronic_dielectric_constant": 7.05, "static_dielectric_constant": 9.66, "mean_born_charges_e": {"Se": -0.48, "Sn": 2.74}}, "run_times": ["r²SCAN+rVV10 relaxation, perturbation theory with a field and Allen–Feldman sums in our DFT code (100 atoms): 1,034 s on 16 vCPUs (AMD EPYC)."]}